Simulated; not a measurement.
{"formula": "MgBeO2", "space_group": "Pna2_1", "property": "point defect", "of": {"defect": "O vacancy", "site": ["O", "4a", 0.1083, 0.1504, 0.4261]}, "method": {"name": "DD-RSH-CAM supercell at one k-point, with the atoms held where r²SCAN left them after a search in PBEsol, and corrected for its size", "program": "VASP 6.6.1, with our DFT code for the band gap and the permittivities, and pydefect 0.10.1 for the correction", "known_error": "Seven anion vacancies' levels were 0.2 eV from measured ones on average."}, "notes": ["In our tests on nine oxides of Zn, Cd or main-group metals, DD-RSH-CAM's gap was always wider than the measured one, by 0.7 eV on average. So this gap may be too wide, and levels may lie nearer one edge or both than is given.", "The remaining notes are on the crystal's structure and ground state.", "The gap in r²SCAN is typically 20 to 30% too narrow, by our tests."], "caution": "Some of these results are doubtful; see the notes after them.", "values": {"host_band_gap_eV": 8.7, "stable_charges": [2, 1, 0], "further_charges_may_be_stable": true, "transition_levels": [{"charges": "+2/+1", "above_valence_band_eV": 4.79, "below_conduction_band_eV": 3.9}, {"charges": "+1/0", "above_valence_band_eV": 5.65, "below_conduction_band_eV": 3.05}]}, "structure": {"cell": {"a": 5.135, "b": 6.017, "c": 4.679}, "sites": [["Mg", "4a", 0.099, 0.1213, 0], ["Be", "4a", 0.0703, 0.6247, 0.0152], ["O", "4a", 0.0468, 0.5982, 0.3634], ["O", "4a", 0.1083, 0.1504, 0.4261]], "relaxed_in": "r²SCAN", "starting_structure": "a calculated one from the Alexandria database"}, "ground_state": {"method": "r²SCAN", "program": "our DFT code", "energy_above_hull_meV_per_atom": 103, "magnetic_order": "none"}, "notes_on_the_results": {"notes": ["Charges from +2 to 0 were calculated, in a supercell of 128 atoms whose images lie 11.1 Å apart. There, at one mean-value k-point, away from Γ, VASP relaxed seven defect structures with PBEsol, and then, with r²SCAN, the best at each charge that the defect held. A relaxation stops, often at its first step in the second functional, once it is predicted to gain under 4 meV more in the first or 8 meV in the second, and that gain is counted. One that runs out of steps may have up to 50 meV left. The size correction (after Kumagai and Oba) uses a static permittivity of 6.5 to 7.8 by axis. Of two sites it is on the one that is lowest at a charge of +2, by 0.07 eV in PBEsol. Its other charges were started only there, and on another site its levels may differ.", "VASP then ran DD-RSH-CAM on three of the defect's structures and on the perfect cell, with the atoms held. Those are the states that were stable in r²SCAN or might become so, and the hybrid hasn't tested any other charge. The valence-band top is the perfect cell's highest level, moved by r²SCAN's step from its k-point to the true top, and the gap of 8.7 eV is DD-RSH-CAM's by our DFT code. DD-RSH-CAM's share of exact exchange falls from 100% at short range to 35% at long range, which is the inverse of the crystal's electronic permittivity, and is half way between at 0.3 Å.", "As the Fermi level rises through the gap, the defect's charge goes from +2 to +1, then 0. (+2/+1) lies 4.79 eV above the valence-band top and 3.90 eV below the conduction-band bottom. (+1/0) lies 5.65 eV above the valence-band top and 3.05 eV below the conduction-band bottom. No negative state was found to be stable in the gap.", "Counting from the valence-band top, the study from r²SCAN's energies, in HSE06's gap of 6.6 eV, has (+2/+1) at 3.25 eV; (+1/0) at 4.13 eV. That puts (+2/+1) 3.30 eV and (+1/0) 2.42 eV below HSE06's conduction-band bottom.", "At a charge of +2, its 2 nearest Be (at first 1.70 Å away) move about 0.45 Å outwards, and its 2 nearest Mg (at first 1.99 Å away) move by 0.3 to 0.6 Å outwards. At a charge of +1, with one unpaired electron and 40% of the atoms' spin on two Mg and two O, its 2 nearest Be (at first 1.70 Å away) move about 0.3 Å outwards, and its 2 nearest Mg (at first 1.99 Å away) move by up to 0.2 Å outwards. At a charge of 0, its 2 nearest Be (at first 1.70 Å away) move about 0.1 Å outwards, and its 2 nearest Mg (at first 1.99 Å away) move about 0.1 Å inwards.", "No run was made at a negative charge, since the search stops where PBEsol shows no level of the defect's own for more electrons, so such a state isn't ruled out."]}, "run_times": {"this_property": ["Our DFT code, r²SCAN DFPT permittivity and Born charges with their ground state (16 atoms, 72 k-points, further k-points of its own for the field's response): 10 s on 16 vCPUs (AMD EPYC).", "Our DFT code, RPA@r²SCAN dielectric matrix at one q-point with its ground state (16 atoms, 4 k-points, 1,297 empty bands, 150 eV screening cutoff): 26 s on 16 vCPUs (Intel Xeon).", "Our DFT code, DD-RSH-CAM single point (16 atoms, 36 k-points): 31 s on 16 vCPUs (Intel Xeon).", "Our DFT code, DD-RSH-CAM's screened stand-in single point with band energies (16 atoms, 36 k-points, bands at 1 k-point): 32 s on 16 vCPUs (Intel Xeon).", "Our DFT code, r²SCAN single point (16 atoms, 72 k-points): 13 s on 4 vCPUs (Intel Xeon).", "Our DFT code, HSE06 single point with band energies (16 atoms, 36 k-points, bands at 1 k-point): 20 s on 16 vCPUs (Intel Xeon).", "Our DFT code, r²SCAN single point with band energies (16 atoms, 180 k-points, bands at 4 k-points): 17 s on 4 vCPUs (Intel Xeon).", "Our DFT code, r²SCAN DFPT Γ-point phonons, permittivity and Born charges with their ground state (16 atoms, 72 k-points, further k-points of its own for the field's response): 23 s on 16 vCPUs (AMD EPYC).", "pydefect, finite-size charge corrections, 9 runs: 2 to 3 s each on 4 vCPUs (AMD EPYC), summing to 21 s.", "Its runs, timed or not, include those on the perfect crystal, and the semilocal search for the defect's structures."]}}